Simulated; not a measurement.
{"formula": "ScCrN2", "space_group": "R-3m", "property": "surface energy and band edges", "of": {"face": "(1 1 -2 6)", "termination": "N, with ScCr at 0.58 Å beneath it as cut"}, "method": {"name": "r²SCAN on a slab, with HSE06 for the band edges that are marked so", "program": "dft", "known_error": "Magnets with a gap are untested, and on ten faces of other crystals ionisation energies were on average 0.8 eV too low in r²SCAN and 0.4 eV off in HSE06, and up to 1.7 and 1.1 too low."}, "notes": ["The slab was started in the crystal's magnetic order, and no other was tried at the face.", "The band edges are the crystal's own, and leave out the face's states in the gap.", "The moments are sizes, for each element's outermost atoms, however deep those lie. Each is within a sphere whose radius is about 0.4 of its atom's shortest bond, so a change in that bond at the face changes the value by that alone.", "The cut parts a slightly buckled plane of atoms, and a face that ends in the whole plane can have very different values.", "The slab's atoms weren't shaken in DFT, so any distortion that orders the orbitals at the face may have been missed. In our tests with a U on six faces whose ions have a choice of orbitals, shaking lowered two surface energies, by 12 and 23%.", "The slab is bare and stoichiometric. A learned potential (PET-OMat) chose its cut and starting positions, from which r²SCAN relaxed it, with its middle held. A reconstruction may have been missed.", "The remaining notes are on the crystal's structure and ground state.", "r²SCAN can choose the wrong magnetic order, or give one to a crystal that really has none."], "caution": "Some of these results are doubtful; see the notes after them.", "structure": {"cell": {"a": 3.064, "c": 14.709}, "sites": [["Sc", "3a", 0, 0, 0], ["Cr", "3b", 0, 0, 0.5], ["N", "6c", 0, 0, 0.2449]], "relaxed_in": "r²SCAN", "starting_structure": "a calculated one from the Alexandria database", "slab": {"atoms": 96, "thickness_A": 15.6, "surface_cell": {"a": 5.31, "b": 11.7, "gamma": 81.2}}}, "values": {"surface_energy_J_per_m2": 2.71, "ionisation_energy_eV": 4.22, "electron_affinity_eV": 2.84, "ionisation_energy_hse06_eV": 4.98, "electron_affinity_hse06_eV": 2.51, "gap_at_face_eV": 0.86, "filled_surface_states_above_valence_top_eV": 0.3, "empty_surface_states_below_conduction_bottom_eV": 0.21, "tensile_surface_stress_averaged_over_directions_N_per_m": 0.5, "outer_atoms_move_out_from_slab_middle_A": {"N": -0.21}, "moment_within_spheres_of_topmost_atoms_μB": {"Cr": 1.82}, "their_moment_within_spheres_in_the_crystal_μB": {"Cr": 2.31}}, "ground_state": {"method": "r²SCAN", "program": "dft", "energy_above_hull_meV_per_atom": 0, "magnetic_order": "antiferromagnetic"}, "notes_on_the_results": {"notes": ["The cut breaks 19.5 Sc–N (2.18 to 2.21 Å), 13.0 Cr–N (2.10 Å) and 13.0 Sc–Sc (3.06 Å) bonds per nm², besides 19.5 Sc–Cr (3.00 to 3.04 Å) and 13.0 Cr–Cr (3.03 to 3.06 Å) contacts, for the two new faces together.", "Another cut of this face, which the learned potential puts about as low or lower, wasn't calculated to the end or failed a check.", "The remaining notes are on the crystal's structure and ground state.", "A non-collinear magnetic order, of which none was calculated, is likely to be lower.", "In its magnetic order, a distortion shifts atoms by up to 0.04 Å, which is averaged out in the structure that is given.", "Without a U, the gap in r²SCAN of a compound with moments on an open d shell can be several times too narrow."]}, "run_times": {"this_property": ["The learned potential PET-OMat, first guess at the structure, which DFT may not use (16 atoms): 10 s on 4 vCPUs (AMD EPYC).", "The learned potential PET-OMat, screening and relaxations of candidate slabs, 4 runs: from 39 s (at most 96 atoms, 1 face) to 2.3 min (at most 96 atoms, 9 faces) on 16 vCPUs, summing to 5.8 min.", "r²SCAN relaxation in a fixed cell, 12 runs (spin-polarised, cell with vacuum): from 53 s (48 atoms, 9 k-points, 5 steps) to 9.6 min (96 atoms, 12 k-points, 6 steps) on 16 vCPUs, summing to 40 min.", "r²SCAN single point, 20 runs (spin-polarised): from 11 s (16 atoms, 195 k-points) to 5.1 min (96 atoms, 18 k-points, cell with vacuum) on 16 vCPUs, summing to 32 min.", "r²SCAN single point (16 atoms, 96 k-points, spin-polarised): 23 s on 4 vCPUs (Intel Xeon).", "r²SCAN single point with band energies, 6 runs (spin-polarised, cell with vacuum): from 2.6 min to 8.5 min (both of those: 96 atoms, 18 k-points, bands at 22 k-points) on 16 vCPUs, summing to 31 min.", "r²SCAN single point with band energies (16 atoms, 48 k-points, bands at 1 k-point, spin-polarised): 13 s on 4 vCPUs (Intel Xeon).", "HSE06 single point with band energies (16 atoms, 48 k-points, bands at 8 k-points, spin-polarised): 85 s on 16 vCPUs (Intel Xeon).", "HSE06 single point, 6 runs (spin-polarised, cell with vacuum): from 1.8 min (48 atoms, 4 k-points) to 13 min (64 atoms, 8 k-points) on 16 vCPUs, summing to 50 min.", "Together these used 43 vCPU-hours.", "These runs were for 6 cuts of its faces together."]}}